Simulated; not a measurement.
{"material": "amorphous Si₆₉La₂₅Zr₆ oxide", "nominal_atomic_percent": {"La": 8.7, "O": 65.22, "Si": 24.0, "Zr": 2.09}, "how_its_cells_were_made": "The learned potential PET-MAD-S 1.6 cooled 6 melts of about 100 atoms (starting temperature 4100 to 4500 K) at 89 to 99 K/ps, with its pressure corrected to DFT's, to 45% of their starting temperature, and then to 300 K in a few ps. VASP, in r²SCAN+rVV10 without spin, then relaxed each glass's atoms and volume at 0 K. Springs kept the hot anions from pairing. So fast a quench leaves more disorder than a real glass has, and the composition may really crystallise or unmix.", "cell": "Number 5 of 6. One cell's values scatter about the glass's.", "atoms_in_the_cell": {"La": 10, "O": 67, "Si": 24, "Zr": 2}, "structure": {"method": "A learned potential's quench, last relaxed in r²SCAN+rVV10 by our DFT code.", "cubic_cell_side_angstrom": 11.341, "positions_angstrom": {"La": [[3.86, 4.51, 7.56], [4.0, 10.55, 10.88], [0.66, 3.36, 6.17], [8.92, 6.19, 8.3], [9.61, 2.26, 8.98], [0.87, 5.12, 9.36], [0.59, 9.39, 4.27], [6.0, 3.32, 10.24], [3.35, 9.88, 6.77], [8.94, 0.75, 4.97]], "O": [[2.95, 6.4, 8.86], [6.9, 1.57, 4.61], [8.56, 6.84, 5.56], [1.75, 8.22, 6.56], [1.99, 2.8, 3.55], [10.87, 1.33, 6.81], [7.78, 0.85, 1.65], [3.0, 3.86, 5.55], [8.96, 11.02, 9.85], [6.43, 6.98, 1.33], [2.31, 1.4, 10.5], [8.34, 2.14, 6.88], [11.17, 0.57, 10.57], [5.35, 8.46, 3.47], [5.81, 3.35, 7.21], [8.44, 7.41, 11.11], [0.18, 4.17, 2.23], [5.47, 5.7, 9.23], [10.21, 10.31, 5.94], [4.77, 4.83, 0.53], [6.83, 3.55, 1.54], [3.27, 3.93, 9.98], [3.42, 7.43, 2.01], [9.2, 3.0, 2.45], [8.2, 9.01, 1.77], [3.94, 9.93, 1.67], [8.25, 2.38, 11.12], [1.49, 5.49, 6.88], [10.86, 9.33, 10.75], [7.85, 3.94, 8.71], [1.88, 8.44, 11.31], [2.01, 2.68, 8.01], [7.65, 9.62, 4.28], [0.58, 9.42, 1.98], [4.24, 7.72, 10.75], [2.92, 9.15, 4.1], [11.1, 7.0, 8.02], [9.22, 5.43, 1.42], [4.24, 1.85, 4.45], [4.37, 1.81, 8.84], [1.35, 10.93, 6.02], [7.51, 7.96, 7.99], [4.8, 7.98, 8.12], [6.88, 1.24, 9.03], [9.91, 5.22, 3.93], [4.36, 4.28, 3.27], [0.21, 3.08, 10.47], [2.56, 3.54, 1.17], [7.91, 4.59, 6.21], [6.89, 5.56, 3.92], [10.98, 7.23, 0.82], [0.81, 1.71, 1.37], [9.72, 7.97, 3.56], [5.14, 10.58, 8.76], [2.57, 11.33, 8.43], [5.32, 0.69, 6.65], [2.37, 5.9, 0.19], [11.24, 6.97, 5.34], [6.05, 6.46, 6.32], [11.16, 10.53, 8.38], [5.26, 10.85, 4.43], [9.81, 10.59, 3.31], [5.53, 0.89, 11.24], [10.06, 5.61, 10.28], [6.59, 9.48, 11.26], [5.83, 9.02, 6.07], [10.64, 4.08, 7.85]], "Si": [[7.28, 8.2, 0.68], [3.86, 8.84, 2.83], [7.4, 3.39, 7.21], [3.5, 3.25, 4.16], [0.81, 1.74, 11.08], [5.54, 0.72, 8.29], [9.84, 6.72, 4.57], [9.68, 6.46, 0.24], [8.85, 9.34, 3.18], [3.01, 7.38, 0.45], [5.49, 1.02, 5.04], [6.16, 7.88, 7.21], [6.05, 9.46, 4.52], [10.51, 10.61, 9.86], [7.25, 5.83, 5.42], [1.36, 3.06, 2.09], [0.8, 6.96, 6.78], [0.37, 8.68, 0.62], [3.26, 4.52, 0.12], [4.4, 6.9, 9.31], [2.73, 1.51, 8.88], [8.02, 2.43, 1.41], [11.3, 11.09, 6.85], [9.95, 4.46, 2.48]], "Zr": [[7.32, 0.12, 11.1], [5.86, 5.2, 2.23]]}}, "density": {"method": "The volume that VASP's r²SCAN+rVV10 gave after the learned potential's quench.", "known_error": "It was 4% from the measured density (root mean square) in 45 oxide glasses and dense films.", "g_per_cm3": 3.78}, "thermal_conductivity": {"method": "Calculated by the harmonic theory of Allen and Feldman, in r²SCAN+rVV10 without spin, by our plane-wave PAW DFT code. That relaxed the cell's atoms again at its volume, to 0.003 eV/Å, and found its force constants by perturbation theory, at 500 eV and Γ. They were interpolated to 4×4×4 wavevectors, with the long-ranged forces of the Born charges. A mode's diffusivity sums its couplings to the others by the heat flux, and we gave that sum's delta function a Gaussian's standard deviation of 1.3 meV, which is four spacings of the lower half of the modes. The modes have Bose–Einstein statistics, and the structure is frozen at every temperature. Anharmonicity, the long free paths of sound waves, any electrons' heat and a film's interfaces are left out.", "known_error": "It usually reads low, and it failed its check on films. For about 55 bulk oxide glasses at room temperature, it gave a median 0.8 of the measured value, and 0.65 to 1.1 for eight in ten. About a quarter of those were measured as diffusivities, which we multiplied by our own heat capacities. For 19 oxide and nitride films the median was 0.8 too, but that range was 0.5 to 1.6, and it predicted the changes between one laboratory's films no better than assuming none. In–Zn and In–Ga–Zn oxides read 0.45 to 0.75, and no oxide of Hf or Zr could be checked. Other temperatures are nearly unchecked, and the cold values can be much lower still, as Si₃N₄'s was at 100 K.", "at_300_k_w_per_m_k": 0.709, "along_x_y_and_z_at_300_k_w_per_m_k": [0.727, 0.636, 0.764], "by_temperature_w_per_m_k": {"100 K": 0.368, "150 K": 0.501, "200 K": 0.594, "250 K": 0.66, "300 K": 0.709, "400 K": 0.776, "500 K": 0.817, "600 K": 0.844}}, "dielectric_response": {"method": "Perturbation theory in r²SCAN+rVV10 by our DFT code, on a shifted 2×2×2 mesh, with the ions' part from the harmonic modes at Γ. One soft mode can dominate that part in a cell.", "known_error": "These weren't themselves checked against measurements. In 356 oxide cells both constants were a median 2% above those of a method in VASP, whose static constant erred by about 25% against measured oxides. That one was 1.6 to 1.8 times too high for five of nine films with much La or Zr, and only 0.4 to 0.6 of the four highest measured constants, those of Nb₂O₅, SrTa₂O₆, LaLuO₃ and a bismuth borate.", "electronic_dielectric_constant": 2.9, "static_dielectric_constant": 9.89, "mean_born_charges_e": {"La": 3.91, "O": -1.92, "Si": 3.33, "Zr": 4.71}}, "run_times": ["r²SCAN+rVV10 relaxation, perturbation theory with a field and Allen–Feldman sums in our DFT code (103 atoms): 577 s on 16 vCPUs (Intel Xeon)."]}